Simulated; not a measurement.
{"material": "P-3m1 SiTe₂(0001) on P6₃/mcm Ti₅Si₃(0001)", "family": "joints between two conductors", "design": {"substrate": "Ti5Si3", "film": "SiTe2", "fit": 1}, "method": "One abrupt interface between two stoichiometric slabs in vacuum, at 0 K, with the film strained to the substrate. Indices are on the axes of each space group's standard setting. Each crystal was relaxed beforehand in r²SCAN+rVV10 in VASP. The learned potential PET-MAD ranked its faces and endings, and with D3 chose the arrangement, and but for magnetic metals and some other magnets set the film's thinning and inner displacements and each slab's far face, which DFT holds as they are. r²SCAN+rVV10 in our DFT code (PAW, 480 eV, dipole correction) relaxed up to 6 Å on each side of the interface, and the same atoms of each slab alone, for up to three pairs of endings. The values are those of the pair with the highest work of separation less the cost of its two cuts, which is the potential's less what the bare slabs gain in DFT.", "check_against_measurements": {"summary": "The works were compared with published values for 30 pairs. The 6 pairs of solid elements, whose values rest on estimated surface energies, were 0.27 J/m² off (root mean square), but the 24 of a metal on a carbide, nitride or boride, mostly measured as liquid drops and then raised by 28% (the median by which the solid metals' calculated surface energies exceed their liquids' measured surface tensions), were 1.3 J/m² too high on average, and their differences hardly beat predicting none (1.15 against 1.26 J/m²). The work functions of 41 faces, nearly all of elements, were 0.31 eV off, and 0.11 eV too low on average. Works between other compounds, and the distance, are unchecked. About a fifth of the library was added after this comparison: most of its magnets, ordered alloys and semimetals, every crystal of over 24 atoms, and those with Pr, Nd or a noble gas.", "properties": {"work of separation": {"bar": "missed, with an error in a change of 1.18 J/m², against a bar of 0.45 and 1.44 for predicting no change", "least_change_taken_as_resolved": "1.45 J/m²"}, "contact potential": {"bar": "missed, with an error in a change of 0.41 eV, against a bar of 0.30 and 0.82 for predicting no change", "least_change_taken_as_resolved": "0.45 eV"}}}, "warnings": ["Nothing tests how far the two crystals would react in time, or whether this interface could be grown. Other faces, endings or oxygen contents can give very different values."], "caution": "Some of these results are doubtful; see the notes after them.", "substrate": {"formula": "Ti5Si3", "space_group": "P6_3/mcm", "lattice_lengths_A": [7.44, 7.44, 5.104], "face": "(0001)", "cells_in_the_ending": 1, "outer_planes_before_relaxing": "Ti₂, Ti₃Si₃ at 1.3 Å, Ti₂ at 2.6 Å", "on_the_relaxed_bare_face": "each element's outermost atom lies at a depth of 0.0 Å for Ti and 1.1 Å for Si", "bare_work_function_eV": 2.91}, "film": {"formula": "SiTe2", "space_group": "P-3m1", "lattice_lengths_A": [3.786, 3.786, 6.783], "face": "(0001)", "cells_in_the_ending": 1, "outer_planes_before_relaxing": "Te, Si at 1.6 Å", "on_the_relaxed_bare_face": "each element's outermost atom lies at a depth of 0.0 Å for Te and 1.6 Å for Si", "note": "The lattice lengths are the unstrained crystal's, and the bare levels the strained film's.", "bare_work_function_eV": 4.85}, "fit": "4 cells of SiTe₂(0001) on 1 of Ti₅Si₃(0001), with [2-1-10] along [11-20], in 47.9 Å² and 64 atoms; the film is strained by −1.7% and −1.7% in the plane and +1.9% along its normal", "values": {"work_of_separation_J_per_m2": 2.53, "shortest_distance_across_A": 2.65, "contact_potential_eV": 1.94}, "standard_errors": {}, "definitions": {"work_of_separation_J_per_m2": "The energy to part the interface into two relaxed slabs, with the film still strained.", "shortest_distance_across_A": "The shortest distance between an atom of the substrate and one of the film.", "contact_potential_eV": "The film's work function less the substrate's, on the bare faces that join."}, "search": ["the learned potential PET-MAD, with D3's dispersion, relaxed 32 placings of 3 pairs of endings, and has a work of separation of 2.70 J/m² for this one", "Ti₅Si₃ ends, before relaxing and in one cell of its face, in Ti₂, Ti₃Si₃ at 1.3 Å, Ti₂ at 2.6 Å", "SiTe₂ ends, before relaxing and in one cell of its face, in Te, Si at 1.6 Å"], "other_endings": ["in the same DFT with Ti₅Si₃ ending in Ti, Ti₃Si₃ at 1.3 Å, Ti₂ at 2.6 Å (the cut goes through a plane of Ti₂, and leaves it partly filled, with Ti), which ranks 0.65 J/m² behind: contact potential +1.60 eV and work of separation 1.93 J/m², with a bare work function of 3.25 eV for Ti₅Si₃ and Te–Ti nearest across (its joined cell's furthest atom, of Te, moved 0.84 Å)", "in the same DFT with Ti₅Si₃ ending in Ti₃Si₃, Ti₂ at 1.3 Å, Ti₃Si₃ at 2.6 Å, which ranks 1.19 J/m² behind: contact potential +0.44 eV and work of separation 1.33 J/m², with a bare work function of 4.41 eV for Ti₅Si₃ and Te–Si nearest across (its joined cell's furthest atom, of Te, moved 1.38 Å; less sure, for a rearranged joined cell and the start of a reaction or of mixing)"], "bonding": "shortest distance across 2.65 Å (Te–Ti, the film's atom first); contacts within 1.17 times their covalent radii and 0.7 Å of both atoms' shortest: Te–Ti 25.0 per nm² at 2.65–3.09 Å", "structure": {"cell_A": [[7.44, 0.0, 0.0], [-3.72, 6.443, 0.0], [0.0, 0.0, 38.4]], "symbols": "Ti Ti Ti Si Si Si Ti Ti Ti Ti Ti Si Si Si Ti Ti Ti Ti Ti Si Si Si Ti Ti Ti Ti Ti Si Si Si Ti Ti Ti Ti Ti Si Si Si Ti Ti Te Si Te Te Si Te Te Si Te Te Si Te Te Si Te Te Si Te Te Si Te Te Si Te", "substrate_atoms": 40, "positions_from_the_learned_potential_A": [[-2.81, 4.87, 7.43], [5.63, 0.0, 7.44], [0.91, 1.57, 7.43], [-1.45, 2.51, 7.34], [2.9, 0.0, 7.33], [2.27, 3.94, 7.34], [-0.0, 4.3, 8.4], [3.72, 2.15, 8.4], [6.52, 1.6, 9.86], [-1.87, 6.44, 9.85], [2.8, 4.84, 9.86], [-2.25, 3.9, 9.82], [4.51, 0.0, 9.82], [1.47, 2.54, 9.82], [3.72, 2.15, 11.09], [-0.0, 4.29, 11.09], [4.65, 4.83, 12.37], [1.86, 6.44, 12.37], [0.93, 1.61, 12.37], [-1.46, 2.53, 12.37], [-0.8, 6.44, 12.37], [2.26, 3.92, 12.37], [0.0, 4.3, 13.64], [3.72, 2.15, 13.64], [-0.92, 1.6, 14.91], [-1.88, 6.44, 14.9], [2.8, 4.85, 14.9], [5.18, 3.91, 14.93], [4.51, 0.0, 14.93], [1.47, 2.53, 14.94], [3.72, 2.15, 16.23], [-0.0, 4.3, 16.22], [-2.77, 4.8, 17.46], [5.54, 0.0, 17.46], [0.95, 1.65, 17.47], [5.98, 2.52, 17.38], [2.91, 0.0, 17.38], [2.27, 3.93, 17.37], [0.01, 4.29, 18.83], [3.71, 2.16, 18.87], [-1.86, 5.36, 31.07], [1.85, 1.06, 29.43], [-0.01, 6.43, 27.79], [-1.93, 5.28, 24.47], [1.72, 0.9, 22.77], [0.49, 6.44, 20.28], [1.86, 5.36, 31.07], [5.57, 1.06, 29.43], [3.71, 6.43, 27.79], [1.81, 5.45, 24.44], [5.78, 1.04, 22.77], [0.0, 0.0, 19.38], [-0.0, 2.14, 31.07], [-0.01, 4.29, 29.43], [1.85, 3.21, 27.79], [0.09, 2.13, 24.45], [-0.02, 4.29, 22.98], [1.6, 2.81, 20.31], [3.72, 2.14, 31.07], [3.71, 4.29, 29.43], [5.57, 3.21, 27.79], [3.71, 2.14, 23.97], [3.65, 4.49, 22.77], [-2.09, 3.66, 20.28]], "relaxed_positions_A": [[-2.81, 4.87, 7.43], [5.63, 0.0, 7.44], [0.91, 1.57, 7.43], [-1.45, 2.51, 7.34], [2.9, 0.0, 7.33], [2.27, 3.94, 7.34], [-0.0, 4.3, 8.4], [3.72, 2.15, 8.4], [6.52, 1.6, 9.86], [-1.87, 6.44, 9.85], [2.8, 4.84, 9.86], [-2.25, 3.9, 9.82], [4.51, 0.0, 9.82], [1.47, 2.54, 9.82], [3.72, 2.15, 11.09], [-0.0, 4.29, 11.09], [4.65, 4.83, 12.37], [1.86, 6.44, 12.37], [0.93, 1.61, 12.37], [-1.46, 2.53, 12.37], [-0.8, 6.44, 12.37], [2.26, 3.92, 12.37], [-0.0, 4.3, 13.65], [3.72, 2.15, 13.65], [-0.92, 1.6, 14.89], [-1.88, 6.45, 14.89], [2.8, 4.85, 14.88], [5.18, 3.9, 14.95], [4.51, 0.0, 14.95], [1.47, 2.54, 14.96], [3.73, 2.14, 16.21], [-0.01, 4.3, 16.2], [-2.78, 4.83, 17.49], [5.57, 0.01, 17.49], [0.94, 1.63, 17.5], [5.98, 2.54, 17.36], [2.93, 0.0, 17.37], [2.26, 3.92, 17.33], [0.03, 4.29, 18.78], [3.71, 2.17, 18.82], [-1.85, 5.34, 31.18], [1.86, 1.05, 29.55], [-0.0, 6.42, 27.9], [-1.91, 5.3, 24.47], [1.75, 0.93, 22.79], [0.57, 6.46, 20.24], [1.87, 5.34, 31.18], [5.58, 1.05, 29.55], [3.72, 6.42, 27.9], [1.83, 5.41, 24.45], [5.73, 1.02, 22.79], [0.0, 0.01, 19.47], [0.01, 2.12, 31.18], [0.0, 4.27, 29.55], [1.86, 3.2, 27.9], [0.07, 2.12, 24.44], [-0.02, 4.29, 22.97], [1.58, 2.74, 20.31], [3.73, 2.12, 31.18], [3.72, 4.27, 29.55], [5.58, 3.2, 27.9], [3.72, 2.13, 24.07], [3.67, 4.43, 22.8], [-2.14, 3.74, 20.25]], "largest_force_eV_per_A": 0.028}, "notes_on_the_results": {"warnings": ["The joined cell has rearranged, moving an atom of Te in SiTe₂ by 1.8 Å, and another search could end elsewhere.", "The crystals have begun to react or mix, and the values include that. These atoms have lost at least half of their shortest bonds to their own crystal, and are bonded to the other: 2 Te of SiTe₂ (from Si to Ti)."]}, "run_times": ["structure search with the learned potential PET-MAD and D3 (64 atoms): 163 s on 16 vCPUs (AMD EPYC).", "r²SCAN+rVV10 relaxation of a slab in our DFT code, 7 runs (24 to 64 atoms): 35 to 467 s each on 16 vCPUs (AMD EPYC, Intel Xeon).", "r²SCAN+rVV10 single point of a slab in our DFT code, 7 runs (24 to 64 atoms): 24 to 148 s each on 16 vCPUs (AMD EPYC, Intel Xeon)."]}